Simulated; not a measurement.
{"formula": "EuAu2(SO4)4", "space_group": "C2/m", "property": "orbital make-up of the electronic states", "method": {"name": "r²SCAN, with Löwdin's projections of the states", "program": "our DFT code", "known_error": "In our tests on 61 crystals, our DFT code and VASP agreed within 0.05 eV on a centre and 1 point on a share nine times in ten, but another choice of orbitals often changes a share by 10 to 60% of itself, and typically moves a centre by 0.1 eV, or by 0.3 for an early metal's d and 0.7 for a metal's p."}, "notes": ["Our DFT code projects the states on free atoms' orbitals, made orthogonal by Löwdin's method, and our own script averages over energy, so counts and shares are approximate.", "A shell's centre is the mean energy of the middle 80% of its filled states, over all its element's atoms, and its marks are the means around their 10% and 90% points. Its count includes its share of the bonds, so a formally empty shell has one too.", "What a shell has below the lowest energy that is counted, as in the 2s bands of N, O and F, is left out, so its count can be short.", "Energies are from the Fermi level, and states are counted down to −12 eV. A shell may have gaps between its marks, so its centre is a mean and needn't be a level. Weight in a distant band can pull a mark far out, and the centre too.", "Densities of states are of both spins, and are converged to about 5%, except beside narrow peaks and in dips. Those at the Fermi level are averaged over about 0.1 eV, so beside a steep edge they take in its tail.", "The rest of the states lies in shells that aren't named, such as most elements' outer s, or in no orbital, as between the atoms. Most metals' empty p shells aren't projected on, so their neighbours' counts and shares take in part of that weight.", "The d shell of Eu is wide enough to take in part of the neighbours' states, so its weight in the filled states and at the Fermi level can be too high.", "These states are calculated without spin–orbit coupling, which would split Au 5d and Eu 4f.", "The remaining notes are on the crystal's structure and ground state.", "r²SCAN can make the volume of a compound of divalent Eu 5% too small. It also binds trivalent Eu too weakly, by about 0.6 eV for each Eu atom beyond its usual error, in our test against measurement.", "r²SCAN can choose the wrong magnetic order in a metal."], "caution": "The crystal's structure or ground state is in some doubt; see the notes after the results.", "values": {"filled_shells": {"Eu 5d": {"electrons_per_atom": 0.9, "centre_eV": -6.56, "lower_mark_eV": -10.4, "upper_mark_eV": -3.2}, "Eu 4f": {"electrons_per_atom": 6.5, "centre_eV": -0.82, "lower_mark_eV": -1.2, "upper_mark_eV": -0.4}, "Au 5d": {"electrons_per_atom": 9.0, "centre_eV": -4.73, "lower_mark_eV": -8.1, "upper_mark_eV": -2.8}, "S 3p": {"electrons_per_atom": 1.2, "centre_eV": -8.06, "lower_mark_eV": -9.6, "upper_mark_eV": -4.9}, "O 2p": {"electrons_per_atom": 4.8, "centre_eV": -4.91, "lower_mark_eV": -9.1, "upper_mark_eV": -2.4}}, "states_at_the_fermi_level_per_eV_per_atom": 0.31, "mean_states_per_eV_per_atom_in_ranges_from_the_fermi_level": {"−1.5 to 0 eV": 0.2, "−0.3 to 0 eV": 0.14, "0 to 0.3 eV": 0.15, "0 to 1.5 eV": 0.12}, "shares_at_the_fermi_level_percent": {"Eu 4f": 50, "O 2p": 26, "Au 5d": 20, "S 3p": 1, "the rest": 4}, "states_at_the_fermi_level_per_eV_per_atom_of_its_element": {"Eu 5d": 0.019, "Eu 4f": 3.55, "Au 5d": 0.7, "S 3p": 0.014, "O 2p": 0.11}}, "structure": {"cell": {"a": 9.102, "b": 8.991, "c": 8.703, "beta": 109.98}, "sites": [["Eu", "2a", 0, 0, 0], ["Au", "2c", 0, 0, 0.5], ["Au", "2d", 0, 0.5, 0.5], ["S", "8j", 0.1674, 0.2506, 0.7387], ["O", "8j", 0.022, 0.3493, 0.6755], ["O", "8j", 0.1411, 0.1603, 0.8647], ["O", "8j", 0.1753, 0.1563, 0.5987], ["O", "8j", 0.1923, 0.1592, 0.2083]], "relaxed_in": "r²SCAN", "starting_structure": "a guess, made by putting other elements into another crystal's structure, and relaxing or resizing it with learned potentials"}, "ground_state": {"method": "r²SCAN", "program": "our DFT code", "energy_above_hull_meV_per_atom": 0, "magnetic_order": "ferromagnetic", "kind_of_order_is_decided_in_this_method": false}, "notes_on_the_results": {"notes": ["Within 1.5 eV of the Fermi level the density of states, per eV and atom and averaged over about 0.1 eV, is highest (0.71) at −0.60 eV. It stays above half of that from −0.68 to −0.53 eV. Within 1.5 eV of the Fermi level it is lowest (0.000) at the upper end of that range.", "The remaining notes are on the crystal's structure and ground state.", "Its Eu has a moment of about 6 μB, which marks it as trivalent, or nearly so. The real trivalent ion has no moment in its ground state, since its orbital moment, which is left out here, cancels its spin. r²SCAN also puts its one empty majority-spin 4f level at or just above the Fermi level, which closes any real gap or makes it far too narrow.", "The magnetic order is undecided, since the lowest states are too close to rank with confidence.", "The ground state's Fermi level lies about 0.2 eV above a gap of about 0.4 eV, with 1 electron between them for every 23 atoms, and about 0.2 eV below a gap of about 0.3 eV, with 1 hole between them for every 23 atoms. r²SCAN puts europium's filled 4f states too high, which often closes a gap, and then makes its magnetic order unreliable. In that functional the crystal's electrons nearly fill whole bands, so the real one may well be a semiconductor.", "Spin–orbit coupling takes the ground state's density of states at the Fermi level from 0.31 to 0.53 per eV per atom. So large a change may come from a sharp peak, and is then unreliable."]}, "run_times": {"this_property": ["Our DFT code, r²SCAN single point with density of states (23 atoms, 180 k-points, 968-point k-mesh for the density of states, spin-polarised): 4.5 min on 16 vCPUs (Intel Xeon)."]}}